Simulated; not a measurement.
{"formula": "La2Fe3Ge5", "space_group": "C2/m", "property": "magnetic ground state among collinear orders", "method": {"name": "r²SCAN", "program": "dft", "known_error": "On metals of V to Ni other than oxides and halides in our tests, it told rightly whether a magnet has a net moment or is an antiferromagnet in 82 of 96, made strong magnets' net moments 14% too large on average, and gave moments to 13 of 22 that have no magnetic order. Its competing phases and elements may have used any of our builds. Put on one zero, their energies agreed within 0.13 meV per atom in nine of ten, but about one magnetic run in fifty ended in another state."}, "notes": ["The moments are spins alone, and a site's is that within a sphere whose radius is about 0.4 of its atom's shortest bond.", "A label such as La1 counts that element's sites, in the structure's order.", "r²SCAN puts the magnetic metals Cr, Fe and Co too low in energy beside many of their compounds, so one that has been made can seem unstable, most of all where that element is among its competing phases.", "Plain r²SCAN's moments in the antiferromagnetic metals that we tested were about right where the measured ones are large, but 1 to 2 μB too high where those are about 2 μB or less. Plain r²SCAN also gives moments, small or large, to many metals that have no magnetic order."], "caution": "Some of these results are doubtful; see the notes after them.", "values": {"magnetic_order": "antiferromagnetic", "kind_of_order_is_decided_in_this_method": true, "net_moment_μB_per_formula_unit": 0.0, "site_moments_μB": {"La1": [0.09, -0.09], "Fe1": [2.63, -2.63], "Fe2": [2.28, -2.28], "Fe3": [2.21, -2.21], "Ge4": [0.04, -0.04], "Ge3": [0.05, -0.05]}, "list_of_orders": [{"order": "the ground state's order (spins opposed in none of the Fe–Fe pairs at 2.96 Å, none at 3.55 Å, all at 4.00 Å, all at 4.57 Å, half at 4.60 Å and none at 4.82 Å)", "energy_meV_per_magnetic_atom": -42}, {"order": "spins opposed in none of the Fe–Fe pairs at 2.96 Å, none at 3.55 Å, all at 4.00 Å, all at 4.57 Å, half at 4.60 Å and half at 4.82 Å", "energy_meV_per_magnetic_atom": -32}, {"order": "spins opposed in none of the Fe–Fe pairs at 2.96 Å, half at 3.55 Å, half at 4.00 Å, half at 4.57 Å, 3/4 at 4.60 Å and 3/4 at 4.82 Å", "energy_meV_per_magnetic_atom": -29}, {"order": "spins opposed in none of the Fe–Fe pairs at 2.96 Å, none at 3.55 Å, none at 4.00 Å, none at 4.57 Å, all at 4.60 Å and none at 4.82 Å", "energy_meV_per_magnetic_atom": -25}, {"order": "spins opposed in all of the Fe–Fe pairs at 2.96 Å, none at 3.55 Å, all at 4.00 Å, all at 4.57 Å, half at 4.60 Å and half at 4.82 Å", "energy_meV_per_magnetic_atom": -19.6}, {"order": "parallel spins", "energy_meV_per_magnetic_atom": 0}]}, "structure": {"cell": {"a": 15.869, "b": 5.896, "c": 9.938, "beta": 128.11}, "sites": [["La", "4i", 0.1327, 0, 0.3969], ["La", "4i", 0.367, 0, 0.1314], ["Fe", "4g", 0, 0.2734, 0], ["Fe", "4i", 0.138, 0, 0.7339], ["Fe", "4i", 0.3617, 0, 0.454], ["Ge", "4h", 0, 0.2468, 0.5], ["Ge", "4i", 0.097, 0, 0.9373], ["Ge", "4i", 0.3978, 0, 0.7298], ["Ge", "8j", 0.2243, 0.2501, 0.2241]], "relaxed_in": "r²SCAN", "starting_structure": "a guess, made by putting other elements into another crystal's structure, and relaxing or resizing it with learned potentials"}, "ground_state": {"method": "r²SCAN", "program": "dft", "energy_above_hull_meV_per_atom": 79}, "notes_on_the_results": {"notes": ["By their coarse meshes of k-points, the list's energies can be several meV off.", "The crystal's relaxation began in space group Ibam with 20 atoms in the primitive cell, and didn't keep that symmetry.", "Spins are parallel out to 3.49 Å, and opposed in all of the Fe3–Fe3 pairs at 3.89 Å and in all of the Fe2–Fe2 pairs at 3.96 Å.", "This is the lowest state found from 26 collinear starts. The list's distances and energies, per Fe, are from rougher runs with fewer k-points, on the structure to which parallel spins first relaxed. With the two compared states relaxed and with the full k-points, this state lies 44 meV per Fe below parallel spins. The list leaves out further states, from −21 up."]}}